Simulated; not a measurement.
{"formula": "CuZnSnO4", "space_group": "Imma", "property": "Mössbauer parameters", "of": {"nucleus": "119Sn"}, "method": {"name": "r²SCAN", "program": "dft", "known_error": "In our tests its isomer shifts missed 27 measured ones by 0.12 mm/s on average, and its splittings were typically a quarter off, and too large for tin(II)."}, "notes": ["The parameters are for atoms at rest. Velocities are for the γ ray of 23.87 keV. They are calculated without the U, on the structure and in the magnetic order that r²SCAN+U gave. The splitting has the sign of eQVzz, for the excited level's tabulated quadrupole moment Q of −132 mb (Stone, IAEA, INDC(NDS)-0833, 2021).", "The hyperfine field rests on the calculated magnetic order, leaves out its orbital and dipolar parts, and isn't given as a value. At Sb in Pd₂MnSb it was 15% too large (Phys. Rev. C 13, OSTI 7362589).", "The isomer shift is against CaSnO₃ or SnO₂, from the density at the nucleus by a straight line that is fitted to the measured shifts of 27 sites. How well it ranks similar crystals hasn't been tested.", "Spin–orbit coupling is left out, which can move the gradients at and beside Sn. In our tests it moved some heavy elements' by next to nothing, and Bi's in Bi₂Se₃ by over half.", "The gradients are those of the magnetic state, whose order, uneven filling of the orbitals or slight distortion can give a site a gradient or an asymmetry that the structure's symmetry forbids.", "The remaining notes are on the crystal's structure and ground state.", "In our tests on ten oxides and oxychlorides of divalent Cu, the gap in r²SCAN with a U missed measured ones by 0.4 eV on average, and was from 1.0 too narrow to 0.4 too wide.", "r²SCAN+U can choose the wrong magnetic order, or give one to a crystal that really has none."], "caution": "The crystal's structure or ground state is in some doubt; see the notes after the results.", "structure": {"cell": {"a": 5.81, "b": 6.129, "c": 9.075}, "sites": [["Cu", "4c", 0.25, 0.25, 0.25], ["Zn", "4e", 0, 0.25, 0.6519], ["Sn", "4a", 0, 0, 0], ["O", "8h", 0, 0.0277, 0.2286], ["O", "8i", 0.237, 0.25, 0.9866]], "relaxed_in": "r²SCAN+U (U = 3 eV on Cu)", "starting_structure": "a calculated one from the Alexandria database"}, "values": {"sites": {"Sn": {"isomer_shift_mm_per_s": 0.23, "quadrupole_splitting_mm_per_s": 0.37, "Vzz_1e21_V_per_m2": -4.27, "asymmetry": 0.52, "Vzz_axis": "at 44° to its shortest bond (to O)", "contact_hyperfine_field_T": null}}}, "ground_state": {"method": "r²SCAN+U", "program": "dft", "energy_above_hull_meV_per_atom": 24, "magnetic_order": "antiferromagnetic"}, "notes_on_the_results": {"notes": ["At Sn the calculation gives a contact hyperfine field of size 0.0 to 4.1 T.", "By Löwdin's projections, Sn's valence shell holds 0.85 s and 1.52 p electrons, of which the p orbital along the axis of Vzz holds 0.50 electrons, and the two across it 0.51 each on average. These counts move charge from anions to cations, so they compare only between sites with like neighbours, and to about 0.03 electron. In our tests an imbalance of under 0.2 electron followed the gradient poorly. In a few test crystals an s electron was worth about +3.6 mm/s of shift, and a p electron −0.4.", "The remaining notes are on the crystal's structure and ground state.", "The electrons with a U may settle in several states, and this is the lowest that a search found in this cell."]}, "run_times": {"this_property": ["r²SCAN single point, 3 runs (28 atoms, spin-polarised): from 18 s (32 k-points) to 75 s (120 k-points) on 16 vCPUs (AMD EPYC), summing to 2.4 min.", "r²SCAN single point with electric field gradients (28 atoms, 120 k-points, spin-polarised): 45 s on 16 vCPUs (AMD EPYC).", "Together these used 50 vCPU-minutes."]}}